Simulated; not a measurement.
{"material": "amorphous SiO₂/largely crystalline HfO₂ with an oxide layer of 50% Dy and 50% P", "family": "dipole layers between amorphous silica and largely crystalline hafnia", "design": {"dopant": "Dy", "codopant": "P", "share": 50}, "added_cations_1e14_per_cm2": {"Dy": 3.63, "P": 3.63}, "method": "Learned potentials made this structure. NEP89 quenched the two films, and PET-MAD relaxed them, and then, with every mass set to 25 u, melted the middle of the stack at 5000 K, held it at 3200 K for 4.5 ps, cooled it to 1400 K in 9 ps and then to 100 K, and relaxed it. r²SCAN in our DFT code at 500 eV (PAW, Γ point, dipole correction) then relaxed it for up to 12 steps, towards 0.12 eV/Å. Atoms tagged 0 stayed where the potentials put them, and those tagged 2 moved as one body. The undoped stacks' and crystalline oxides' values were calculated beforehand in our DFT code, with the same PAW files. A threshold shift is the vacuum step of a blank, which is the same stack with a layer of HfO₂, less this stack's. The learned potential is poor for open 4f shells, so it melted Y in place of Dy, and only the DFT relaxation tells the two apart. There Dy is trivalent, with its 4f electrons held in the core, so their levels are left out of the gap. In trials with P alone, no chain of bonds joined the silica to the hafnia in 3 of 16 cells. The shift of such a cell is that of two separate faces with the oxide between them, and not of a bonded gate stack.", "check_against_measurements": "This method missed its check: for six elements, differences between mean shifts were 0.32 V off, where 0.25 was allowed and predicting no change gives 0.44. That supports a large change's direction, and not its size. The other quantities are unchecked. Measured with Dy alone, in other stacks: about −0.25 V from a 1 nm cap, of which an unknown share reached the interface (Van Elshocht et al., Journal of Vacuum Science and Technology B 27, 209, 2009). No measured shift was compared for P.", "limits": "There is no silicon channel, gate metal or fixed charge, and the layer was put at the interface by hand. The potentials have no explicit long-range electrostatics. PET-MAD's energies favour large dipoles more than r²SCAN's do, so it probably exaggerates differences between layers. The slab's free faces can set its gap. The melt's height is fixed by an assumed volume for each oxide, which the added thickness mostly repeats.", "note": "This is one small glass. Its step scatters from glass to glass by 0.6 to 1.2 V, depending on the layer, so only the mean of many is a prediction. A state's shares are as our DFT code divides it among the atoms, and another division would give other shares.", "caution": "Some of these results are doubtful; see the notes after them.", "zero_of_the_shifts": "The blank only adds HfO₂ to HfO₂, which should shift nothing, yet its vacuum step lies 0.26 ± 0.05 V from that of the stack with no layer, for an unknown cause. So the zero of these shifts is unsure by about that much, and those from the blank were mostly more negative than the measured ones. This layer's mean shift is negative from the blank and positive from the stack with no layer, so the calculation doesn't show which way it moves a threshold.", "threshold_shift_of_all_cells_V": {"mean": -0.204, "standard_error": 0.08, "cells": 128, "mean_from_the_stack_with_no_layer": 0.061}, "r2SCAN": {"vacuum_step_hafnia_less_silica_eV": -1.387, "slab_gap_eV": 4.423, "highest_filled_state_shares": {"Si": 0.03, "O": 0.95, "Hf": 0.0, "Dy": 0.01, "P": 0.0}, "lowest_empty_state_shares": {"Si": 0.0, "O": 0.4, "Hf": 0.59, "Dy": 0.0, "P": 0.0}, "threshold_shift_V": -0.526, "largest_force_left_eV_per_angstrom": 0.547, "dopants": {"Dy": {"effective_coordination_number": 4.96, "oxygen_bond_angstrom": 2.224, "share_of_its_oxygens_on_Si": 0.17, "share_of_its_oxygens_on_Hf": 0.39}, "P": {"effective_coordination_number": 3.97, "oxygen_bond_angstrom": 1.538, "share_of_its_oxygens_on_Si": 0.19, "share_of_its_oxygens_on_Hf": 0.31}}, "Si_O_Si_bridges": 46, "oxygens_on_one_Si": 5, "O_O_bonds": 0}, "structure_from_the_learned_potentials": {"cell_angstrom": [10.5, 10.5, 30.0], "elements": "Si Si O O O O Si Si O Si Si Si O O Si O O O O O Si Si Si O Si Si O O Si Si O Si O O O O O Si Si O O O O O O O O O O O Si O Si O O O Si O O O Si O O O O O O O O Si Si O O O O O O O O Hf Hf O Hf Hf O O Hf O O Hf Hf O O O Hf O O O O O O O Hf O O Hf Hf Hf Hf O O Hf Hf O O O Hf Hf O O O O O O Hf O O Hf Hf O O O O Hf O O Hf O O O Hf O Hf O O O O O Dy O O O O O P O Dy P O O Dy O Dy O P O O P", "tags": "010100010111011111010101011000001110111100011011101101011010000110011010122222112222222112211212121211111112222112212221112122121212211111221111111111111111111111111111", "positions_angstrom": [[0.085, 1.847, 6.478], [1.046, 8.136, 9.558], [5.733, 1.923, 9.14], [1.472, 3.008, 11.644], [9.48, 2.924, 5.847], [9.494, 8.159, 6.418], [8.336, 3.964, 6.474], [1.161, 9.29, 12.689], [6.788, 7.422, 6.188], [3.094, 3.129, 11.459], [6.838, 1.721, 10.381], [3.682, 0.267, 12.357], [6.843, 3.628, 5.899], [3.507, 7.075, 12.059], [4.45, 8.124, 11.29], [3.593, 4.425, 12.293], [5.874, 8.289, 12.03], [1.336, 8.511, 14.067], [8.656, 5.58, 6.369], [8.936, 7.241, 13.003], [0.212, 9.227, 6.769], [0.45, 4.234, 11.265], [4.4, 2.756, 8.745], [9.893, 4.716, 12.404], [8.275, 7.118, 6.85], [8.804, 7.221, 9.88], [1.26, 8.699, 11.101], [4.267, 8.167, 5.406], [3.259, 9.254, 6.157], [3.869, 7.798, 8.525], [1.657, 8.867, 6.045], [5.261, 3.991, 6.16], [9.501, 2.433, 16.237], [8.241, 6.021, 10.792], [2.161, 0.08, 12.842], [4.216, 2.88, 5.535], [3.822, 9.622, 11.187], [6.261, 9.836, 12.347], [8.63, 5.732, 12.346], [3.524, 3.385, 9.925], [1.594, 2.156, 5.929], [10.28, 0.24, 6.282], [2.362, 7.375, 8.953], [4.829, 7.721, 9.795], [10.068, 9.717, 12.708], [8.092, 7.309, 8.47], [8.336, 1.703, 9.727], [3.846, 1.777, 11.864], [6.867, 2.805, 11.608], [3.715, 9.208, 7.727], [6.94, 3.431, 13.142], [8.592, 8.602, 10.747], [5.203, 6.975, 6.086], [5.568, 3.38, 13.891], [8.313, 3.641, 8.054], [7.663, 9.546, 13.159], [8.86, 8.739, 12.326], [0.012, 2.103, 8.079], [10.381, 7.013, 9.649], [4.516, 6.73, 7.525], [3.172, 1.799, 6.206], [5.078, 5.465, 5.46], [3.427, 1.845, 7.817], [1.495, 5.517, 11.223], [10.096, 3.751, 9.987], [3.462, 0.288, 5.649], [4.916, 3.97, 7.772], [5.053, 10.458, 13.221], [6.584, 0.258, 11.062], [9.313, 2.744, 8.948], [2.656, 5.742, 12.351], [0.502, 9.185, 8.387], [0.997, 8.451, 18.478], [4.294, 4.201, 22.781], [1.818, 2.446, 24.538], [4.626, 5.951, 24.592], [9.876, 2.444, 24.593], [1.818, 5.948, 24.539], [2.855, 0.754, 19.228], [9.218, 5.703, 18.973], [3.184, 9.448, 23.066], [7.066, 9.45, 24.537], [5.772, 7.697, 24.167], [0.52, 4.193, 24.168], [4.294, 0.699, 22.782], [1.766, 7.699, 22.58], [0.519, 7.694, 24.167], [0.111, 3.989, 18.607], [8.108, 9.449, 20.956], [0.522, 0.694, 24.168], [8.434, 9.447, 23.065], [8.107, 4.008, 19.035], [5.64, 5.937, 20.77], [9.546, 0.695, 22.78], [4.148, 2.437, 19.376], [7.017, 7.694, 22.58], [1.987, 5.808, 13.825], [1.818, 9.446, 24.538], [9.819, 9.318, 16.766], [7.068, 5.95, 24.54], [3.471, 2.233, 17.321], [2.946, 9.422, 20.894], [6.712, 4.112, 20.505], [4.243, 1.33, 15.256], [5.633, 2.387, 20.806], [1.683, 7.803, 20.294], [1.478, 4.279, 20.411], [3.183, 5.95, 23.066], [5.769, 0.697, 24.168], [4.626, 9.447, 24.592], [7.064, 2.446, 24.537], [4.076, 9.656, 19.124], [9.718, 9.516, 18.87], [9.877, 5.945, 24.59], [1.766, 4.197, 22.582], [8.679, 7.74, 19.119], [8.433, 2.444, 23.066], [8.434, 5.945, 23.065], [4.624, 2.451, 24.594], [5.694, 9.208, 20.277], [2.856, 2.565, 20.956], [0.234, 0.907, 18.772], [9.544, 4.193, 22.782], [8.138, 2.35, 20.942], [3.184, 2.45, 23.065], [7.016, 0.696, 22.581], [0.306, 2.542, 20.732], [5.769, 4.198, 24.169], [9.347, 2.357, 19.295], [7.014, 4.199, 22.582], [8.206, 5.845, 20.808], [1.766, 0.7, 22.581], [9.545, 7.696, 22.778], [7.06, 7.688, 20.441], [0.358, 9.477, 20.634], [2.884, 5.957, 20.9], [6.803, 0.591, 20.418], [2.85, 4.27, 18.957], [4.295, 7.699, 22.779], [9.876, 9.445, 24.592], [1.395, 0.754, 20.536], [0.434, 6.083, 20.112], [4.271, 5.846, 19.327], [8.214, 0.631, 18.943], [5.346, 4.093, 18.914], [0.513, 4.997, 15.72], [6.752, 7.937, 16.314], [1.803, 0.917, 16.042], [1.056, 3.089, 16.743], [6.1, 6.98, 18.544], [5.36, 0.778, 18.917], [5.613, 5.675, 16.512], [7.061, 3.015, 16.368], [7.405, 5.001, 13.049], [6.65, 6.617, 17.094], [8.066, 6.02, 17.245], [4.995, 3.549, 15.877], [1.892, 5.553, 15.372], [3.568, 10.035, 17.007], [8.124, 2.68, 14.073], [8.193, 9.242, 15.457], [7.736, 0.751, 15.59], [1.485, 8.902, 16.272], [2.836, 4.366, 15.724], [3.317, 0.96, 16.369], [3.424, 7.68, 18.991], [2.239, 6.817, 16.123], [8.107, 2.237, 15.61]]}, "structure_after_r2SCAN": {"cell_angstrom": [10.5, 10.5, 30.0], "elements": "Si Si O O O O Si Si O Si Si Si O O Si O O O O O Si Si Si O Si Si O O Si Si O Si O O O O O Si Si O O O O O O O O O O O Si O Si O O O Si O O O Si O O O O O O O O Si Si O O O O O O O O Hf Hf O Hf Hf O O Hf O O Hf Hf O O O Hf O O O O O O O Hf O O Hf Hf Hf Hf O O Hf Hf O O O Hf Hf O O O O O O Hf O O Hf Hf O O O O Hf O O Hf O O O Hf O Hf O O O O O Dy O O O O O P O Dy P O O Dy O Dy O P O O P", "tags": "010100010111011111010101011000001110111100011011101101011010000110011010122222112222222112211212121211111112222112212221112122121212211111221111111111111111111111111111", "positions_angstrom": [[0.085, 1.847, 6.478], [1.038, 8.111, 9.514], [5.733, 1.923, 9.14], [1.462, 2.979, 11.657], [9.48, 2.924, 5.847], [9.494, 8.159, 6.418], [8.336, 3.964, 6.474], [1.176, 9.281, 12.568], [6.788, 7.422, 6.188], [3.098, 3.052, 11.505], [6.853, 1.662, 10.327], [3.676, 0.344, 12.819], [6.843, 3.628, 5.899], [3.493, 7.012, 12.1], [4.407, 8.136, 11.404], [3.568, 4.386, 12.309], [5.891, 8.231, 12.059], [1.372, 8.346, 13.842], [8.656, 5.58, 6.369], [8.871, 7.204, 12.987], [0.212, 9.227, 6.769], [0.461, 4.203, 11.241], [4.4, 2.756, 8.745], [9.908, 4.712, 12.376], [8.275, 7.118, 6.85], [8.82, 7.167, 9.86], [1.291, 8.705, 11.008], [4.267, 8.167, 5.406], [3.259, 9.254, 6.157], [3.869, 7.798, 8.525], [1.657, 8.867, 6.045], [5.261, 3.991, 6.16], [9.044, 2.172, 16.426], [8.239, 5.971, 10.771], [2.027, 0.119, 12.824], [4.216, 2.88, 5.535], [3.849, 9.627, 11.59], [6.246, 9.816, 12.257], [8.611, 5.68, 12.327], [3.545, 3.313, 9.971], [1.594, 2.156, 5.929], [10.28, 0.24, 6.282], [2.362, 7.375, 8.953], [4.728, 7.838, 9.862], [10.082, 9.666, 12.637], [8.092, 7.309, 8.47], [8.349, 1.654, 9.671], [3.837, 1.745, 12.007], [6.944, 2.721, 11.571], [3.715, 9.208, 7.727], [6.928, 3.34, 13.087], [8.621, 8.551, 10.701], [5.203, 6.975, 6.086], [5.524, 3.196, 13.76], [8.313, 3.641, 8.054], [7.69, 9.547, 13.026], [8.877, 8.701, 12.272], [0.012, 2.103, 8.079], [10.392, 6.964, 9.604], [4.516, 6.73, 7.525], [3.172, 1.799, 6.206], [5.078, 5.465, 5.46], [3.427, 1.845, 7.817], [1.512, 5.468, 11.096], [10.078, 3.731, 9.989], [3.462, 0.288, 5.649], [4.916, 3.97, 7.772], [5.274, 10.502, 13.323], [6.563, 0.185, 10.941], [9.313, 2.744, 8.948], [2.615, 5.687, 12.275], [0.502, 9.185, 8.387], [0.492, 8.087, 18.126], [3.769, 3.832, 22.342], [1.292, 2.077, 24.099], [4.101, 5.582, 24.153], [9.351, 2.074, 24.154], [1.293, 5.579, 24.1], [2.338, 0.408, 18.692], [8.722, 5.384, 18.583], [2.658, 9.079, 22.626], [6.541, 9.08, 24.098], [5.246, 7.328, 23.728], [-0.005, 3.824, 23.729], [3.769, 0.33, 22.342], [1.241, 7.329, 22.141], [-0.006, 7.325, 23.728], [-0.377, 3.734, 18.269], [7.605, 9.098, 20.518], [-0.003, 0.325, 23.729], [7.909, 9.078, 22.626], [7.61, 3.706, 18.63], [5.087, 5.546, 20.344], [9.021, 0.326, 22.341], [3.662, 2.045, 18.938], [6.492, 7.325, 22.141], [1.767, 5.656, 13.668], [1.292, 9.077, 24.099], [9.344, 8.924, 16.401], [6.543, 5.58, 24.101], [3.26, 1.834, 16.762], [2.444, 9.112, 20.442], [6.202, 3.757, 20.066], [3.562, 0.937, 14.57], [5.111, 2.039, 20.363], [1.176, 7.436, 19.894], [0.942, 3.906, 19.992], [2.658, 5.581, 22.627], [5.244, 0.328, 23.729], [4.1, 9.078, 24.153], [6.539, 2.077, 24.098], [3.583, 9.287, 18.696], [9.205, 9.154, 18.518], [9.352, 5.576, 24.151], [1.241, 3.828, 22.143], [8.155, 7.389, 18.727], [7.908, 2.075, 22.627], [7.909, 5.576, 22.626], [4.098, 2.081, 24.154], [5.181, 8.849, 19.858], [2.352, 2.168, 20.513], [-0.27, 0.499, 18.392], [9.019, 3.824, 22.342], [7.619, 1.983, 20.464], [2.659, 2.08, 22.626], [6.491, 0.327, 22.142], [-0.202, 2.174, 20.26], [5.244, 3.829, 23.73], [8.844, 2.006, 18.77], [6.489, 3.83, 22.143], [7.67, 5.502, 20.402], [1.241, 0.33, 22.142], [9.02, 7.327, 22.339], [6.538, 7.331, 20.029], [-0.144, 9.11, 20.264], [2.376, 5.544, 20.434], [6.318, 0.244, 19.983], [2.266, 3.78, 18.452], [3.77, 7.33, 22.34], [9.351, 9.076, 24.153], [0.913, 0.39, 20.088], [-0.089, 5.754, 19.767], [3.754, 5.475, 18.886], [7.709, 0.251, 18.504], [4.815, 3.728, 18.44], [0.174, 4.624, 15.372], [6.155, 7.71, 16.044], [1.296, 0.676, 15.778], [0.795, 2.871, 16.561], [5.615, 6.594, 18.192], [4.87, 0.4, 18.499], [5.105, 5.436, 16.116], [6.611, 2.679, 16.28], [7.402, 4.909, 13.036], [6.155, 6.345, 16.724], [7.567, 5.746, 16.81], [4.664, 3.366, 15.62], [1.535, 5.274, 15.145], [3.151, 9.7, 16.47], [8.036, 2.595, 14.124], [7.632, 8.994, 15.226], [7.436, 0.537, 15.414], [1.022, 8.581, 15.969], [2.499, 4.115, 15.522], [2.825, 0.606, 15.882], [2.948, 7.324, 18.579], [1.734, 6.492, 15.999], [7.76, 2.007, 15.57]]}, "notes_on_the_results": {"known_limit": "Where our DFT code holds a lanthanide's 4f shell in the core, it uses pslibrary's PAW files with an added f projector. That projector was set by agreement with VASP, so a repeat in VASP isn't wholly independent. "}, "run_times": ["melt and quench of 2 cells with the learned potential PET-MAD, 64 runs (168 atoms): 2,572 to 6,268 s each on 4 vCPUs (AMD EPYC, Intel Xeon).", "r²SCAN relaxation in our DFT code, 128 runs (168 atoms): 143 to 1,090 s each on 16 vCPUs (AMD EPYC, Intel Xeon).", "HSE06 single point in our DFT code, 4 runs (168 atoms): 658 to 1,428 s each on 16 vCPUs (AMD EPYC, Intel Xeon)."]}